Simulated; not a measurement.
{"pair": "Sn–Ba", "atomic_numbers": [50, 56], "series": ["Short-range repulsion between Sn and another atom", "Short-range repulsion between Ba and another atom"], "about": "The energy of two neutral atoms as they're pushed together, over that of the separate atoms in the same method. It sets how an ion scatters and slows in plasma etching, sputtering and implantation. Each value is that of the lowest electronic state found with the nuclei at rest. A real collision can be too fast to stay in that state, and can eject electrons, and in a solid the neighbours change the last few eV.", "method": "All-electron calculations in PySCF, spin-unrestricted, with scalar relativity (spin-free X2C), Gaussian nuclei, density fitting and no spin–orbit coupling. The basis is Dyall's uncontracted all-electron triple-zeta one, to which we added even-tempered diffuse functions, and d and f functions in its gaps. It has no counterpoise correction. Of the functionals, r²SCAN is the main one, and only ωB97M-V has a term for dispersion.", "search": "At each distance r²SCAN searched the spins and the numbers of filled σ, π, δ and φ orbitals, in the like double-zeta basis, with real orbitals and the symmetry C2v. It moved one electron at a time, tried the neighbouring distances' configurations and orbitals, and tried opposite spins on the two atoms. The other methods ranked up to twelve of its configurations within 2 eV of its lowest, in that basis. Its own lowest few and each of theirs were then run in the triple-zeta basis, where each method gives its lowest. They all start from r²SCAN's orbitals, so they can miss a state that it puts higher or lacks, as where Hartree–Fock would part the two spins further, or slide into another of the same symmetry. No solution's stability was tested, so one may be a saddle point, and too high. For each free atom, up to eight within 2 eV were run in every method. A d-block atom was also run from every high-spin filling of its s and d orbitals, and of their hybrids. Under about 100 eV, Hartree–Fock then made a like search of its own for the pair, and gives the lower of its two results. MP2 and CCSD(T) weren't run on that search's states.", "correlated_methods": "CCSD(T) is unrestricted MP2 in the triple-zeta basis, plus the difference between CCSD(T) and MP2 in the double-zeta one, without its highest empty orbitals. For the pair it's the lowest over the configurations that are lowest in r²SCAN, ωB97M-V or MP2. A run with an amplitude over 0.6 has broken down, and isn't counted, for the pair or for an atom. CCSD(T) also needs the same Hartree–Fock determinant in both bases. So under 100 eV it isn't given where a jump in the difference between their MP2 correlation energies suggests otherwise, as at about 0.2% of points. MP2 and CCSD(T) correlate the outer 24 of the 106 electrons, and are given only at distances where a gap still lies between those and the rest. In MP2 tests of four heavy pairs that freeze shallow shells, that raised the repulsion by up to 4% at 20 to 110 eV, and by up to 16% at a few eV.", "formulas": "ZBL, Kr–C and Molière aren't calculations of this pair. They're the general screened Coulomb formulas that simulators of sputtering and implantation use, with the last two on Firsov's screening length, as in SDTrimSP's manual (Mutzke et al., report IPP 2019-02).", "numerical_checks": "A sample of 89 pairs was searched again, about twice as widely. Atoms with open d shells are the hardest to search, and there is one such atom in 39 of those pairs, and two in 14. Of the sample's 1845 distances, the second search was over 0.05 eV lower at 5 (at worst by 0.08 eV, for Mg–La at 2.2 Å, or 4% of its energy of 2.11 eV), and the first at 4 (at worst by 0.12 eV, for Br–Zr at 2 Å, or 7.1% of its energy of -1.67 eV). At 24 test geometries of 12 pairs, a much finer grid, exact integrals on the same density, and dropping fewer nearly dependent functions each moved r²SCAN's repulsion by at most 0.004 eV, and at most 0.7%.", "lab_check": "This sort of pair hasn't been checked against measurements, which we have only for pairs of noble gases. Pairs of noble gases missed our check against 26 curves of 14 pairs, which were fitted to the scattering of fast beams between 1954 and 1974, and mostly come from one review (Leonas, Sov. Phys. Usp. 15, 266 (1973)). At the middles of those curves, from 0.4 to 78 eV, r²SCAN's closest approach is off by a mean 5.4% (the mark was 5%, the signed mean is +3.7% and the worst 13%), CCSD(T)'s by 5.4% and the ZBL formula's by 9.7%. In its changes between pairs, of a mean 0.61 Å, r²SCAN is off by 21% (the mark was a third), with the right sign in 219 of the 222 over 0.1 Å.", "free_atoms_in_r²SCAN": {"Sn": {"spin": 2, "highest_filled_level_eV": -4.41}, "Ba": {"spin": 0, "highest_filled_level_eV": -3.21}}, "energies_eV": [{"distance_Å": 0.35, "r²SCAN": 9973.7, "LDA": 9947.2, "PBE0": 9968.8, "ωB97M-V": 9974.8, "Hartree–Fock": 9992.1, "ZBL": 10496.0, "Kr–C": 9587.8, "Molière": 10902.3}, {"distance_Å": 0.4, "r²SCAN": 6978.1, "LDA": 6954.2, "PBE0": 6975.1, "ωB97M-V": 6980.3, "Hartree–Fock": 7002.4, "ZBL": 7225.0, "Kr–C": 6546.7, "Molière": 7786.7}, {"distance_Å": 0.45, "r²SCAN": 5006.3, "LDA": 4984.8, "PBE0": 5004.0, "ωB97M-V": 5008.9, "Hartree–Fock": 5031.4, "MP2": 5021.7, "CCSD(T)": 5024.5, "ZBL": 5114.3, "Kr–C": 4591.1, "Molière": 5679.4}, {"distance_Å": 0.5, "r²SCAN": 3685.9, "LDA": 3667.3, "PBE0": 3684.7, "ωB97M-V": 3688.9, "Hartree–Fock": 3711.8, "MP2": 3700.4, "CCSD(T)": 3703.9, "ZBL": 3703.0, "Kr–C": 3291.5, "Molière": 4206.7}, {"distance_Å": 0.6, "r²SCAN": 2045.8, "LDA": 2031.3, "PBE0": 2046.3, "ωB97M-V": 2050.3, "Hartree–Fock": 2073.0, "MP2": 2056.9, "CCSD(T)": 2062.1, "ZBL": 2046.2, "Kr–C": 1783.1, "Molière": 2384.9}, {"distance_Å": 0.7, "r²SCAN": 1215.7, "LDA": 1203.9, "PBE0": 1216.3, "ωB97M-V": 1219.7, "Hartree–Fock": 1240.2, "MP2": 1223.9, "CCSD(T)": 1228.7, "ZBL": 1191.9, "Kr–C": 1018.7, "Molière": 1394.0}, {"distance_Å": 0.8, "r²SCAN": 770.1, "LDA": 760.7, "PBE0": 770.4, "ωB97M-V": 773.4, "Hartree–Fock": 788.7, "MP2": 778.6, "CCSD(T)": 780.6, "ZBL": 722.0, "Kr–C": 604.7, "Molière": 832.4}, {"distance_Å": 0.9, "r²SCAN": 490.1, "LDA": 483.2, "PBE0": 490.2, "ωB97M-V": 492.5, "Hartree–Fock": 503.0, "MP2": 496.1, "CCSD(T)": 497.6, "ZBL": 451.3, "Kr–C": 369.0, "Molière": 505.1}, {"distance_Å": 1.0, "r²SCAN": 314.4, "LDA": 309.1, "PBE0": 314.5, "ωB97M-V": 316.1, "Hartree–Fock": 324.6, "MP2": 318.2, "CCSD(T)": 319.4, "ZBL": 289.5, "Kr–C": 229.8, "Molière": 310.3}, {"distance_Å": 1.1, "r²SCAN": 206.9, "LDA": 202.9, "PBE0": 207.1, "ωB97M-V": 208.3, "Hartree–Fock": 214.7, "MP2": 209.5, "CCSD(T)": 210.5, "ZBL": 190.0, "Kr–C": 145.3, "Molière": 192.6}, {"distance_Å": 1.2, "r²SCAN": 140.2, "LDA": 137.0, "PBE0": 140.4, "ωB97M-V": 141.3, "Hartree–Fock": 146.4, "MP2": 141.9, "CCSD(T)": 142.8, "ZBL": 127.3, "Kr–C": 92.98, "Molière": 120.5}, {"distance_Å": 1.3, "r²SCAN": 97.04, "LDA": 94.39, "PBE0": 97.21, "ωB97M-V": 97.97, "Hartree–Fock": 102.3, "MP2": 98.11, "CCSD(T)": 98.99, "ZBL": 86.91, "Kr–C": 60.03, "Molière": 75.95}, {"distance_Å": 1.4, "r²SCAN": 67.83, "LDA": 65.57, "PBE0": 67.98, "ωB97M-V": 68.62, "Hartree–Fock": 72.46, "MP2": 68.6, "CCSD(T)": 69.44, "ZBL": 60.33, "Kr–C": 39.04, "Molière": 48.15}, {"distance_Å": 1.5, "r²SCAN": 47.42, "LDA": 45.47, "PBE0": 47.59, "ωB97M-V": 48.13, "Hartree–Fock": 51.67, "MP2": 48.08, "CCSD(T)": 48.87, "ZBL": 42.53, "Kr–C": 25.54, "Molière": 30.68}, {"distance_Å": 1.6, "r²SCAN": 32.95, "LDA": 31.29, "PBE0": 33.15, "ωB97M-V": 33.63, "Hartree–Fock": 36.9, "MP2": 33.59, "CCSD(T)": 34.3, "ZBL": 30.4, "Kr–C": 16.8, "Molière": 19.64}, {"distance_Å": 1.8, "r²SCAN": 15.38, "LDA": 14.18, "PBE0": 15.63, "ωB97M-V": 16.03, "Hartree–Fock": 18.83, "MP2": 16.01, "CCSD(T)": 16.57, "ZBL": 16.1, "Kr–C": 7.352, "Molière": 8.134}, {"distance_Å": 2.0, "r²SCAN": 6.594, "LDA": 5.715, "PBE0": 6.877, "ωB97M-V": 7.237, "Hartree–Fock": 9.665, "MP2": 7.226, "CCSD(T)": 7.657, "ZBL": 8.863, "Kr–C": 3.26, "Molière": 3.412}, {"distance_Å": 2.2, "r²SCAN": 2.29, "LDA": 1.627, "PBE0": 2.586, "ωB97M-V": 2.921, "Hartree–Fock": 5.053, "MP2": 2.919, "CCSD(T)": 3.237, "ZBL": 5.026, "Kr–C": 1.461, "Molière": 1.446}, {"distance_Å": 2.4, "r²SCAN": 0.283, "LDA": -0.231, "PBE0": 0.58, "ωB97M-V": 0.892, "Hartree–Fock": 2.734, "MP2": 0.912, "CCSD(T)": 1.122, "ZBL": 2.915, "Kr–C": 0.66, "Molière": 0.618}, {"distance_Å": 2.6, "r²SCAN": -0.907, "LDA": -1.107, "PBE0": -0.508, "ωB97M-V": -0.01, "Hartree–Fock": 0.797, "MP2": -0.006, "CCSD(T)": 0.142, "ZBL": 1.718, "Kr–C": 0.3, "Molière": 0.266}, {"distance_Å": 2.8, "r²SCAN": -1.47, "LDA": -1.623, "PBE0": -1.112, "ωB97M-V": -0.657, "Hartree–Fock": -0.382, "MP2": -0.757, "CCSD(T)": -0.646, "ZBL": 1.026, "Kr–C": 0.137, "Molière": 0.115}], "closest_approach": {"about": "The turning point of a head-on collision with that energy in the centre-of-mass frame, by interpolating each method's energies.", "values": [{"energy_eV": 1, "distance_Å": {"r²SCAN": 2.314, "LDA": 2.252, "PBE0": 2.346, "ωB97M-V": 2.384, "Hartree–Fock": 2.575, "MP2": 2.387, "CCSD(T)": 2.419, "ZBL": 2.81, "Kr–C": 2.295, "Molière": 2.286}, "formulas'_errors_in_%_of_r²SCAN's_distance": {"ZBL": 21.4, "Kr–C": -0.8, "Molière": -1.2}, "of_the_methods_but_Hartree–Fock": {"spread_in_%_of_r²SCAN's_distance": 7.2, "against_ZBL": "all stop the atoms closer together"}}, {"energy_eV": 3, "distance_Å": {"r²SCAN": 2.154, "LDA": 2.114, "PBE0": 2.172, "ωB97M-V": 2.195, "Hartree–Fock": 2.375, "MP2": 2.194, "CCSD(T)": 2.216, "ZBL": 2.389, "Kr–C": 2.021, "Molière": 2.03}, "formulas'_errors_in_%_of_r²SCAN's_distance": {"ZBL": 10.9, "Kr–C": -6.2, "Molière": -5.8}, "of_the_methods_but_Hartree–Fock": {"spread_in_%_of_r²SCAN's_distance": 4.7, "against_ZBL": "all stop the atoms closer together"}}, {"energy_eV": 10, "distance_Å": {"r²SCAN": 1.905, "LDA": 1.881, "PBE0": 1.911, "ωB97M-V": 1.921, "Hartree–Fock": 1.99, "MP2": 1.92, "CCSD(T)": 1.932, "ZBL": 1.959, "Kr–C": 1.725, "Molière": 1.753}, "formulas'_errors_in_%_of_r²SCAN's_distance": {"ZBL": 2.8, "Kr–C": -9.4, "Molière": -8.0}, "of_the_methods_but_Hartree–Fock": {"spread_in_%_of_r²SCAN's_distance": 2.7, "against_ZBL": "all stop the atoms closer together"}}, {"energy_eV": 30, "distance_Å": {"r²SCAN": 1.625, "LDA": 1.611, "PBE0": 1.627, "ωB97M-V": 1.631, "Hartree–Fock": 1.661, "MP2": 1.631, "CCSD(T)": 1.637, "ZBL": 1.604, "Kr–C": 1.462, "Molière": 1.505}, "formulas'_errors_in_%_of_r²SCAN's_distance": {"ZBL": -1.3, "Kr–C": -10.0, "Molière": -7.4}, "of_the_methods_but_Hartree–Fock": {"spread_in_%_of_r²SCAN's_distance": 1.6, "against_ZBL": "all stop the atoms farther apart"}}, {"energy_eV": 100, "distance_Å": {"r²SCAN": 1.292, "LDA": 1.284, "PBE0": 1.292, "ωB97M-V": 1.294, "Hartree–Fock": 1.306, "MP2": 1.295, "CCSD(T)": 1.297, "ZBL": 1.263, "Kr–C": 1.184, "Molière": 1.24}, "formulas'_errors_in_%_of_r²SCAN's_distance": {"ZBL": -2.2, "Kr–C": -8.4, "Molière": -4.0}, "of_the_methods_but_Hartree–Fock": {"spread_in_%_of_r²SCAN's_distance": 1.0, "against_ZBL": "all stop the atoms farther apart"}}, {"energy_eV": 300, "distance_Å": {"r²SCAN": 1.011, "LDA": 1.007, "PBE0": 1.011, "ωB97M-V": 1.012, "Hartree–Fock": 1.019, "MP2": 1.014, "CCSD(T)": 1.015, "ZBL": 0.992, "Kr–C": 0.943, "Molière": 1.007}, "formulas'_errors_in_%_of_r²SCAN's_distance": {"ZBL": -1.9, "Kr–C": -6.7, "Molière": -0.4}, "of_the_methods_but_Hartree–Fock": {"spread_in_%_of_r²SCAN's_distance": 0.8, "against_ZBL": "all stop the atoms farther apart"}}, {"energy_eV": 1000, "distance_Å": {"r²SCAN": 0.742, "LDA": 0.739, "PBE0": 0.742, "ωB97M-V": 0.743, "Hartree–Fock": 0.747, "MP2": 0.744, "CCSD(T)": 0.745, "ZBL": 0.734, "Kr–C": 0.703, "Molière": 0.764}, "formulas'_errors_in_%_of_r²SCAN's_distance": {"ZBL": -1.0, "Kr–C": -5.2, "Molière": 3.0}, "of_the_methods_but_Hartree–Fock": {"spread_in_%_of_r²SCAN's_distance": 0.7, "against_ZBL": "all stop the atoms farther apart"}}, {"energy_eV": 3000, "distance_Å": {"r²SCAN": 0.534, "LDA": 0.533, "PBE0": 0.534, "ωB97M-V": 0.534, "Hartree–Fock": 0.535, "MP2": 0.535, "CCSD(T)": 0.535, "ZBL": 0.534, "Kr–C": 0.514, "Molière": 0.559}, "formulas'_errors_in_%_of_r²SCAN's_distance": {"ZBL": 0.1, "Kr–C": -3.6, "Molière": 4.7}, "of_the_methods_but_Hartree–Fock": {"spread_in_%_of_r²SCAN's_distance": 0.4, "against_ZBL": "they disagree on the sign"}}]}, "momentum_transfer_cross_section": {"about": "The classical scattering integral of 1 − cos θ over the impact area, at that energy in the centre-of-mass frame, by our own quadrature. A calculated curve counts only where it's positive, so the pair's attraction is left out. The nuclear stopping is the energy that the moving atom loses to one at rest, integrated over the impact area, and so is that area times half its loss in a head-on collision. It's for the elements' mean masses, and leaves out electronic stopping.", "values": [{"energy_eV": 100, "area_Å²": {"r²SCAN": 6.11, "LDA": 6.03, "PBE0": 6.11, "ωB97M-V": 6.13, "Hartree–Fock": 6.25, "MP2": 6.13, "CCSD(T)": 6.15, "ZBL": 5.77, "Kr–C": 5.0, "Molière": 5.42}, "formulas'_errors_in_%_of_r²SCAN's_area": {"ZBL": -5.5, "Kr–C": -18.2, "Molière": -11.3}, "nuclear_stopping": {"Sn on Ba": {"energy_in_the_laboratory_eV": 186, "eV_Å²": {"r²SCAN": 566.0, "ZBL": 535.0}}, "Ba on Sn": {"energy_in_the_laboratory_eV": 216, "eV_Å²": {"r²SCAN": 655.0, "ZBL": 619.0}}}}, {"energy_eV": 300, "area_Å²": {"r²SCAN": 3.8, "LDA": 3.77, "PBE0": 3.8, "ωB97M-V": 3.81, "Hartree–Fock": 3.85, "MP2": 3.81, "CCSD(T)": 3.82, "ZBL": 3.63, "Kr–C": 3.26, "Molière": 3.66}, "formulas'_errors_in_%_of_r²SCAN's_area": {"ZBL": -4.5, "Kr–C": -14.2, "Molière": -3.6}, "nuclear_stopping": {"Sn on Ba": {"energy_in_the_laboratory_eV": 559, "eV_Å²": {"r²SCAN": 1060.0, "ZBL": 1010.0}}, "Ba on Sn": {"energy_in_the_laboratory_eV": 647, "eV_Å²": {"r²SCAN": 1220.0, "ZBL": 1170.0}}}}, {"energy_eV": 1000, "area_Å²": {"r²SCAN": 2.13, "LDA": 2.11, "PBE0": 2.13, "ωB97M-V": 2.13, "Hartree–Fock": 2.15, "MP2": 2.14, "CCSD(T)": 2.14, "ZBL": 2.05, "Kr–C": 1.88, "Molière": 2.19}, "formulas'_errors_in_%_of_r²SCAN's_area": {"ZBL": -3.7, "Kr–C": -11.7, "Molière": 3.1}, "nuclear_stopping": {"Sn on Ba": {"energy_in_the_laboratory_eV": 1864, "eV_Å²": {"r²SCAN": 1970.0, "ZBL": 1900.0}}, "Ba on Sn": {"energy_in_the_laboratory_eV": 2157, "eV_Å²": {"r²SCAN": 2280.0, "ZBL": 2200.0}}}}, {"energy_eV": 3000, "area_Å²": {"r²SCAN": 1.13, "LDA": 1.13, "PBE0": 1.13, "ωB97M-V": 1.13, "Hartree–Fock": 1.14, "MP2": 1.14, "CCSD(T)": 1.14, "ZBL": 1.13, "Kr–C": 1.04, "Molière": 1.24}, "formulas'_errors_in_%_of_r²SCAN's_area": {"ZBL": -0.5, "Kr–C": -8.0, "Molière": 9.1}, "nuclear_stopping": {"Sn on Ba": {"energy_in_the_laboratory_eV": 5593, "eV_Å²": {"r²SCAN": 3150.0, "ZBL": 3130.0}}, "Ba on Sn": {"energy_in_the_laboratory_eV": 6470, "eV_Å²": {"r²SCAN": 3650.0, "ZBL": 3630.0}}}}]}, "convergence_with_the_basis": [{"distance_Å": 0.5, "r²SCAN_eV": {"double_zeta": 3743.5, "triple_zeta": 3685.9, "quadruple_zeta": 3653.5}, "triple_over_quadruple_in_%": 0.9}, {"distance_Å": 1.0, "r²SCAN_eV": {"double_zeta": 322.0, "triple_zeta": 314.4, "quadruple_zeta": 313.1}, "triple_over_quadruple_in_%": 0.4}, {"distance_Å": 1.6, "r²SCAN_eV": {"double_zeta": 33.35, "triple_zeta": 32.95, "quadruple_zeta": 32.66}, "triple_over_quadruple_in_%": 0.9}, {"distance_Å": 2.2, "r²SCAN_eV": {"double_zeta": 2.482, "triple_zeta": 2.29, "quadruple_zeta": 2.238}, "triple_over_quadruple_in_%": 2.3}], "against_VASP": {"about": "How close VASP's PAW files can come. These are other runs than those above: r²SCAN without spin and with Fermi smearing of 0.3 eV, for the pair and its atoms, so that both codes treat spin and occupations alike. The values are free energies. VASP had its PBE-made files, a cubic box of 11 Å and the stated cutoff. Its error is against PySCF with all electrons, and includes those of its frozen cores, its overlapping spheres, its cutoff and its box, and that of PySCF's basis. The box's reached 3.5% in tests with Cs, at 3 eV. VASP's error is given as a percentage only where the all-electron repulsion is over 3 eV. A null is a run that didn't converge or finish, as VASP's may not where its spheres overlap far.", "values": [{"distance_Å": 1.1, "all_electrons_eV": 207.1, "VASP_eV": {"Sn and Ba_sv at 400 eV": 148.0, "Sn_d and Ba_sv at 400 eV": 248.5, "Sn_sv_GW and Ba_sv_GW at 900 eV": 224.7}, "error_in_%": {"Sn and Ba_sv at 400 eV": -28.6, "Sn_d and Ba_sv at 400 eV": 20.0, "Sn_sv_GW and Ba_sv_GW at 900 eV": 8.5}}, {"distance_Å": 1.2, "all_electrons_eV": 140.4, "VASP_eV": {"Sn and Ba_sv at 400 eV": 113.8, "Sn_d and Ba_sv at 400 eV": 177.6, "Sn_sv_GW and Ba_sv_GW at 900 eV": 150.8}, "error_in_%": {"Sn and Ba_sv at 400 eV": -19.0, "Sn_d and Ba_sv at 400 eV": 26.5, "Sn_sv_GW and Ba_sv_GW at 900 eV": 7.4}}, {"distance_Å": 1.3, "all_electrons_eV": 97.24, "VASP_eV": {"Sn and Ba_sv at 400 eV": 87.12, "Sn_d and Ba_sv at 400 eV": 125.3, "Sn_sv_GW and Ba_sv_GW at 900 eV": 102.1}, "error_in_%": {"Sn and Ba_sv at 400 eV": -10.4, "Sn_d and Ba_sv at 400 eV": 28.9, "Sn_sv_GW and Ba_sv_GW at 900 eV": 5.0}}, {"distance_Å": 1.4, "all_electrons_eV": 68.03, "VASP_eV": {"Sn and Ba_sv at 400 eV": 66.13, "Sn_d and Ba_sv at 400 eV": 86.65, "Sn_sv_GW and Ba_sv_GW at 900 eV": 69.95}, "error_in_%": {"Sn and Ba_sv at 400 eV": -2.8, "Sn_d and Ba_sv at 400 eV": 27.4, "Sn_sv_GW and Ba_sv_GW at 900 eV": 2.8}}, {"distance_Å": 1.5, "all_electrons_eV": 47.63, "VASP_eV": {"Sn and Ba_sv at 400 eV": 49.3, "Sn_d and Ba_sv at 400 eV": 58.81, "Sn_sv_GW and Ba_sv_GW at 900 eV": 48.3}, "error_in_%": {"Sn and Ba_sv at 400 eV": 3.5, "Sn_d and Ba_sv at 400 eV": 23.5, "Sn_sv_GW and Ba_sv_GW at 900 eV": 1.4}}, {"distance_Å": 1.6, "all_electrons_eV": 33.17, "VASP_eV": {"Sn and Ba_sv at 400 eV": 35.82, "Sn_d and Ba_sv at 400 eV": 39.41, "Sn_sv_GW and Ba_sv_GW at 900 eV": 33.39}, "error_in_%": {"Sn and Ba_sv at 400 eV": 8.0, "Sn_d and Ba_sv at 400 eV": 18.8, "Sn_sv_GW and Ba_sv_GW at 900 eV": 0.7}}, {"distance_Å": 1.8, "all_electrons_eV": 15.58, "VASP_eV": {"Sn and Ba_sv at 400 eV": 17.46, "Sn_d and Ba_sv at 400 eV": 17.39, "Sn_sv_GW and Ba_sv_GW at 900 eV": 15.61}, "error_in_%": {"Sn and Ba_sv at 400 eV": 12.1, "Sn_d and Ba_sv at 400 eV": 11.6, "Sn_sv_GW and Ba_sv_GW at 900 eV": 0.2}}, {"distance_Å": 2.0, "all_electrons_eV": 6.761, "VASP_eV": {"Sn and Ba_sv at 400 eV": 7.686, "Sn_d and Ba_sv at 400 eV": 7.466, "Sn_sv_GW and Ba_sv_GW at 900 eV": 6.79}, "error_in_%": {"Sn and Ba_sv at 400 eV": 13.7, "Sn_d and Ba_sv at 400 eV": 10.4, "Sn_sv_GW and Ba_sv_GW at 900 eV": 0.4}}, {"distance_Å": 2.2, "all_electrons_eV": 2.374, "VASP_eV": {"Sn and Ba_sv at 400 eV": 2.854, "Sn_d and Ba_sv at 400 eV": 2.784, "Sn_sv_GW and Ba_sv_GW at 900 eV": 2.425}}, {"distance_Å": 2.4, "all_electrons_eV": 0.172, "VASP_eV": {"Sn and Ba_sv at 400 eV": 0.474, "Sn_d and Ba_sv at 400 eV": 0.455, "Sn_sv_GW and Ba_sv_GW at 900 eV": 0.254}}]}, "run_times": ["a free atom's levels in PySCF, in r²SCAN and then Hartree–Fock, to choose its frozen core, 2 runs (1 atoms): 6 to 9 s each on 16 vCPUs (AMD EPYC).", "all-electron runs of a free atom in PySCF: a search of its configurations in r²SCAN, and then LDA, PBE0, ωB97M-V, Hartree–Fock, MP2 and CCSD(T), 2 runs (1 atoms): 31 to 113 s each on 16 vCPUs (AMD EPYC).", "all-electron runs of the pair at each distance in PySCF: a search of its configurations in r²SCAN, and then LDA, PBE0, ωB97M-V, Hartree–Fock, MP2 and CCSD(T) (2 atoms): 6,892 s on 32 vCPUs (AMD EPYC).", "a search of the pair's configurations, in all-electron Hartree–Fock in PySCF (2 atoms): 2,506 s on 32 vCPUs (AMD EPYC).", "all-electron r²SCAN single points without spin in PySCF, of the pair and its atoms (2 atoms): 193 s on 16 vCPUs (AMD EPYC)."]}